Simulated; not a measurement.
{"formula": "Ti2Pt2GaAl", "space_group": "P-6m2", "property": "relaxed structure and formation energy", "method": {"name": "r²SCAN", "program": "dft", "known_error": "On alloys and other crystals with few anions or none in our tests, it missed measured formation enthalpies by 0.05 eV per atom and volumes by 1.5% on average. Its competing phases and elements may have used any of our builds. Put on one zero, their energies agreed within 0.13 meV per atom in nine of ten, but about one magnetic run in fifty ended in another state."}, "notes": ["A learned potential took the relaxation's first steps, and DFT finished it. No distortion of lower symmetry was looked for, except any that an order of spins or orbitals brings, so the crystal may be unstable against one.", "The values with spin–orbit coupling rest on a further run, with no atom moved and the spins started along c. All the others leave it out.", "The hull is built from a list of measured and predicted phases of these elements, in the same method. Most of those were relaxed by a learned potential and then loosely by DFT, which in a few left the potential's cell as it was.", "In our tests the cohesive energies of 22 transition metals missed by 0.4 eV per atom on average, and a compound carries its elements' errors in proportion.", "The states at the Fermi level are averaged over about 0.1 eV.", "A label such as Pt1 counts that element's sites, in the structure's order.", "Our list of phases has no other structure of this formula, so none was compared.", "r²SCAN can give a metal moments that are too large, or that the real one lacks, and can choose the wrong order."], "values": {"formation_energy_eV_per_atom": -0.939, "energy_above_hull_meV_per_atom": 13, "cohesive_energy_eV_per_atom": 5.47, "band_gap_eV": 0.0, "states_at_fermi_level_per_eV_per_atom": 0.41, "unenhanced_sommerfeld_coefficient_mJ_per_K2_per_mol_of_atoms": 0.97, "density_g_per_cm3": 10.54, "volume_Å3_per_atom": 15.3, "magnetic_order": "antiferromagnetic", "kind_of_order_is_decided_in_this_method": true, "net_moment_μB_per_formula_unit": 0.0, "formation_energy_with_spin_orbit_eV_per_atom": -0.931, "band_gap_with_spin_orbit_eV": 0.0, "states_at_fermi_level_with_spin_orbit_per_eV_per_atom": 0.42, "dimensions_of_bonding": 3, "is_polar": false, "nearest_neighbours_Å": {"Pt–Al": 2.53, "Pt–Ga": 2.53, "Ti–Ti": 2.69}, "neighbours": {"Ti": "2 Ti at 2.69 and 2.83 Å, 6 Pt (3 at 2.87 and 3 at 2.90 Å), 3 Ga at 2.87 Å and 3 Al at 2.90 Å", "Pt1": "3 Al at 2.53 Å, 2 Ga at 2.76 Å and 6 Ti at 2.90 Å", "Pt2": "3 Ga at 2.53 Å, 2 Al at 2.76 Å and 6 Ti at 2.87 Å", "Ga": "5 Pt (3 at 2.53 and 2 at 2.76 Å) and 6 Ti at 2.87 Å", "Al": "5 Pt (3 at 2.53 and 2 at 2.76 Å) and 6 Ti at 2.90 Å"}, "shortest_distances_of_other_pairs_Å": {"Pt–Pt": 3.75, "Ga–Al": 3.75}, "lowest_mixture_of_other_formulas": [{"formula": "TiPtGa", "space_group": "P-62c", "share_of_atoms": 0.5, "formation_energy_eV_per_atom": -0.909, "structure_is_by_analogy": true}, {"formula": "TiPtAl", "space_group": "P-62c", "share_of_atoms": 0.5, "formation_energy_eV_per_atom": -0.994, "structure_is_by_analogy": true}], "energy_above_that_mixture_meV_per_atom": 13}, "structure": {"cell": {"a": 4.38, "c": 5.526}, "sites": [["Ti", "2g", 0, 0, 0.2562], ["Pt", "1c", "1/3", "2/3", 0], ["Pt", "1f", "2/3", "1/3", 0.5], ["Ga", "1d", "1/3", "2/3", 0.5], ["Al", "1e", "2/3", "1/3", 0]], "relaxed_in": "r²SCAN", "before_relaxation": {"source": "a calculated one from the Open Quantum Materials Database", "space_group": "P-6m2", "cell": {"a": 4.423, "c": 5.465}, "sites": [["Ti", "2g", 0, 0, 0.2514], ["Pt", "1c", "1/3", "2/3", 0], ["Pt", "1f", "2/3", "1/3", 0.5], ["Ga", "1d", "1/3", "2/3", 0.5], ["Al", "1e", "2/3", "1/3", 0]]}}, "notes_on_the_results": {"notes": ["The formation energy is relative to ω-Ti (lower in r²SCAN than its usual form), fcc Pt, α-Ga and fcc Al."]}, "run_times": {"relaxation_and_ground_state": ["The learned potential PET-MAD, first guess at the structure, which DFT may not use (6 atoms): 16 s on 4 vCPUs (AMD EPYC).", "r²SCAN single point, 15 runs: from 6 s (6 atoms, 567 k-points, light settings) to 30 s (6 atoms, 1,440 k-points, spin-polarised) on 4 vCPUs (AMD EPYC), summing to 4.2 min.", "r²SCAN single point, 9 runs (spin-polarised): from 16 s (12 atoms, 720 k-points) to 88 s (24 atoms, 360 k-points) on 16 vCPUs (AMD EPYC), summing to 4.8 min.", "r²SCAN relaxation, 9 runs: from 10 s (6 atoms, 567 k-points, spin-polarised, 4 steps) to 1.9 min (24 atoms, 360 k-points, spin-polarised, 4 steps) on 16 vCPUs (AMD EPYC), summing to 5.4 min.", "r²SCAN relaxation (6 atoms, 567 k-points, 5 steps): 15 s on 4 vCPUs (AMD EPYC).", "r²SCAN single point with band energies (12 atoms, 720 k-points, bands at 120 k-points, spin-polarised): 33 s on 16 vCPUs (AMD EPYC).", "r²SCAN single point with density of states (12 atoms, 147 k-points, 1,176-point k-mesh for the density of states, spin-polarised): 17 s on 16 vCPUs (AMD EPYC).", "r²SCAN+SOC single point with density of states (12 atoms, 147 k-points, 1,176-point k-mesh for the density of states): 30 s on 16 vCPUs (AMD EPYC).", "Together these used 3.4 vCPU-hours."]}}